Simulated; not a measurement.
{"formula": "Cr(NH3)4ICl2", "space_group": "C2/m", "property": "relaxed structure and formation energy", "method": {"name": "r²SCAN+U+rVV10 (U = 1 eV on Cr)", "program": "dft", "known_error": "On molecular and organic crystals with hydrogen in our tests, none with a Hubbard U, it put 14 formation energies 0.1 eV per atom below their measured enthalpies, and made volumes 5% too small, on average. Its competing phases and elements may have used any of our builds. Put on one zero, their energies agreed within 0.13 meV per atom in nine of ten, but about one magnetic run in fifty ended in another state."}, "notes": ["DFT took every step of the relaxation. No distortion of lower symmetry was looked for, except any that an order of spins or orbitals brings, so the crystal may be unstable against one.", "The values with spin–orbit coupling rest on a further run, with no atom moved and the spins started along c. All the others leave it out.", "The hull is built from a list of measured and predicted phases of these elements, in the same method. Most of those were relaxed by a learned potential and then loosely by DFT, which in a few left the potential's cell as it was.", "The energies of the metals with a U, and of O₂, F₂ and Cl₂, each have a shift that is fitted to measured formation enthalpies.", "The formation energy leaves out zero-point energy, which matters with so much hydrogen, and in our tests those of compounds rich in N–H bonds lay 0.06 to 0.19 eV per atom below their measured enthalpies.", "A label such as H1 counts that element's sites, in the structure's order.", "Our list of phases has no other structure of this formula, so none was compared.", "Its gap is called direct or indirect in the zone of the magnetic cell, which is twice as large as the crystal's primitive cell and folds its bands.", "In our tests on oxides, the gap in r²SCAN with a U missed measured ones by 0.5 eV on average, and was about as often too wide as too narrow.", "With spin–orbit coupling a gap in r²SCAN+U+rVV10 is usually too narrow, so it needn't be nearer the real one than the gap without.", "r²SCAN+U+rVV10 can choose the wrong magnetic order, or give one to a crystal that really has none."], "caution": "Some of these results are doubtful; see the notes after them.", "structure": {"cell": {"a": 9.803, "b": 8.453, "c": 5.906, "beta": 109.32}, "sites": [["Cr", "2a", 0, 0, 0], ["N", "8j", 0.1281, 0.1725, 0.2208], ["H", "8j", 0.0903, 0.203, 0.3561], ["H", "8j", 0.1369, 0.2751, 0.1359], ["H", "8j", 0.2319, 0.133, 0.2983], ["I", "2d", 0, 0.5, 0.5], ["Cl", "4i", 0.1604, 0, 0.7813]], "relaxed_in": "r²SCAN+U+rVV10 (U = 1 eV on Cr)", "before_relaxation": {"source": "a calculated one from the Materials Project", "space_group": "C2/m", "cell": {"a": 10.357, "b": 8.803, "c": 6.696, "beta": 109.01}, "sites": [["Cr", "2a", 0, 0, 0], ["N", "8j", 0.1158, 0.1702, 0.1995], ["H", "8j", 0.0704, 0.211, 0.3048], ["H", "8j", 0.1324, 0.262, 0.1175], ["H", "8j", 0.2115, 0.1324, 0.2861], ["I", "2d", 0, 0.5, 0.5], ["Cl", "4i", 0.1548, 0, 0.8157]]}}, "values": {"formation_energy_eV_per_atom": -0.66, "energy_above_hull_meV_per_atom": 0, "band_gap_eV": 3.2, "gap_is_direct": false, "least_direct_gap_eV": 3.23, "density_g_per_cm3": 2.29, "volume_Å3_per_atom": 11.55, "magnetic_order": "antiferromagnetic", "kind_of_order_is_decided_in_this_method": false, "net_moment_μB_per_formula_unit": 0.0, "formation_energy_with_spin_orbit_eV_per_atom": -0.659, "band_gap_with_spin_orbit_eV": 2.99, "dimensions_of_bonding": 0, "is_polar": false, "nearest_neighbours_Å": {"N–H": 1.02, "Cr–N": 2.08, "Cr–Cl": 2.34, "H–I": 2.74}, "neighbours": {"Cr": "4 N at 2.08 Å and 2 Cl at 2.34 Å [CrN₄Cl₂ octahedron]", "N": "3 H at 1.02 Å and 1 Cr at 2.08 Å", "H1": "1 N at 1.02 Å, facing 1 I at 2.88 Å (N–H···I 133°)", "H2": "1 N at 1.02 Å, facing 1 Cl at 2.68 Å (N–H···Cl 134°)", "H3": "1 N at 1.02 Å, facing 1 I at 2.74 Å (N–H···I 175°)", "I": "4 H at 2.74 Å", "Cl": "1 Cr at 2.34 Å"}, "lowest_mixture_of_other_formulas": [{"formula": "Cr(NH3)3Cl3", "space_group": "P-1", "share_of_atoms": 0.533, "formation_energy_eV_per_atom": -0.776, "structure_is_by_analogy": true}, {"formula": "Cr2(NH3)6(NH2)3I3", "space_group": "P6_3/mmc", "share_of_atoms": 0.317, "formation_energy_eV_per_atom": -0.524, "structure_is_from": "the Materials Project"}, {"formula": "NH4I", "space_group": "P4/nmm", "share_of_atoms": 0.15, "formation_energy_eV_per_atom": -0.499, "structure_is_from": "the Materials Project"}], "energy_above_that_mixture_meV_per_atom": -6}, "notes_on_the_results": {"notes": ["The lowest orders that were compared lie within 1 meV per magnetic atom of each other, so in this method the crystal would order only below about 10 K, if at all, unless other pairs of spins couple more strongly.", "The strongest bonds, judged by their lengths, form separate CrN₄H₁₂Cl₂ groups and single I atoms, and the shortest contact between those is H–H at 2.60 Å. That joins two of one kind of part, and not parts of different kinds. Between atoms other than H it is N–Cl at 3.46 Å.", "Started from a learned potential's guess instead, DFT relaxes the crystal into another form, which isn't clearly lower.", "The formation energy is relative to Cr's fitted energy, N₂ molecules, H₂ molecules, solid I₂ and Cl₂'s fitted energy.", "The magnetic order is undecided, since the lowest states are too close to rank with confidence.", "The gap depends on the order: in r²SCAN+U+rVV10 and on the same k-points, another state, with a net moment of 3.0 μB per formula unit, has a gap that is 0.11 eV narrower.", "Occupations of the d shells' natural orbitals, out of 1 for each spin, with U = 1 eV on Cr: Cr, majority 0.98 × 3, 0.36, 0.35 and minority 0.27, 0.26, 0.06 × 2, 0.02."]}, "run_times": {"relaxation_and_ground_state": ["r²SCAN+U+rVV10 single point, 25 runs (spin-polarised): from 6 s (20 atoms, 48 k-points, light settings) to 18 s (40 atoms, 72 k-points, light settings) on 16 vCPUs (AMD EPYC), summing to 3.8 min.", "r²SCAN+U+rVV10 single point, 2 runs (20 atoms, light settings): 10 s (36 k-points) and 10 s (45 k-points) on 4 vCPUs (AMD EPYC).", "r²SCAN+U+rVV10 relaxation, 12 runs (spin-polarised): from 10 s (20 atoms, 36 k-points, 2 steps) to 34 s (40 atoms, 96 k-points, 2 steps) on 16 vCPUs (AMD EPYC), summing to 3.9 min.", "r²SCAN+U+rVV10 single point with band energies, 4 runs (40 atoms, spin-polarised): from 12 s (16 k-points, bands at 12 k-points) to 33 s (98 k-points, bands at 66 k-points) on 16 vCPUs (AMD EPYC), summing to 83 s.", "r²SCAN+U+rVV10+SOC single point with band energies, 2 runs (40 atoms, 16 k-points): 31 s (bands at 12 k-points) and 42 s (with a search for the band edges over many further k-points) on 16 vCPUs (AMD EPYC).", "Together these used 2.8 vCPU-hours."]}}